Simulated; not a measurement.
{"formula": "Ba2As2TeO9", "space_group": "P-1", "property": "large polarons", "method": {"name": "r²SCAN, by Fröhlich's model and Feynman's solution of it, from the band masses, the Born charges and the vibrations at Γ", "program": "dft", "known_error": "In our tests on six simple semiconductors and halides, the electrons' coupling lay within 20% of the value that follows from measurements in five (listed by Devreese, arXiv:cond-mat/0004497) and was half of it in CuCl (whose measured phonon we took from memory), and holes, edges of d or f bands and compounds of Pb, Bi or Po weren't tested."}, "notes": ["Spin–orbit coupling is left out. Where an edge is made of the levels of As or Te, other than s levels, it can change that carrier's mass severalfold, and the other values change with the mass.", "Masses are in electron masses, at the polar phonons' energy from each band edge, and α is the Fröhlich coupling. The model leaves out short-range forces, which can trap a carrier whatever its α.", "Here k is in the reciprocal vectors of the cell that is given.", "The remaining notes are on the crystal's structure and ground state.", "The gap in r²SCAN is typically 20 to 30% too narrow, by our tests."], "values": {"electron_frohlich_coupling": 6.6, "electron_polaron_binding_meV": null, "electron_polaron_mass_m_e": null, "hole_frohlich_coupling": null, "hole_polaron_binding_meV": null, "hole_polaron_mass_m_e": null, "mean_longitudinal_polar_phonon_meV": 45}, "structure": {"cell": {"a": 7.175, "b": 7.499, "c": 9.146, "alpha": 77.16, "beta": 80.8, "gamma": 76.57}, "sites": [["Ba", "2i", 0.1126, 0.3818, 0.2388], ["Ba", "2i", 0.3691, 0.8032, 0.4171], ["As", "2i", 0.1393, 0.1203, 0.6448], ["As", "2i", 0.3736, 0.5158, 0.8154], ["Te", "2i", 0.357, 0.8912, 0.9547], ["O", "2i", 0.0499, 0.7028, 0.3456], ["O", "2i", 0.0728, 0.9142, 0.6722], ["O", "2i", 0.1817, 0.5233, 0.9424], ["O", "2i", 0.288, 0.1535, 0.4826], ["O", "2i", 0.2938, 0.1111, 0.779], ["O", "2i", 0.3319, 0.5139, 0.6416], ["O", "2i", 0.3809, 0.074, 0.0937], ["O", "2i", 0.4361, 0.6647, 0.1415], ["O", "2i", 0.4723, 0.7099, 0.8057]], "relaxed_in": "r²SCAN", "starting_structure": "a guess, made by putting other elements into another crystal's structure, and relaxing or resizing it with learned potentials"}, "ground_state": {"method": "r²SCAN", "program": "dft", "energy_above_hull_meV_per_atom": 0, "magnetic_order": "none"}, "notes_on_the_results": {"notes": ["ε∞ is 3.26 and ε₀ is 12.1, and 1/ε∞ − 1/ε₀, as a mean over directions, is 0.223. The longitudinal polar modes that screen most lie between 19 and 108 meV. One mean stands for them only roughly.", "Electrons, at the zone-boundary point k = (0.5, 0.5, 0): the conductivity mass is 2.0, and α uses ⟨√m⟩² = 2.6. Summed over the polar modes, α is 6.60, and with a mean phonon of 45 meV the length √(ħ/2mω) is 5.7 Å. The polaron is bound by 339 meV, and its mass is 50. With the band's anisotropy, the coupling adds to the polaron's mass, to first order, as α = 9.17 would in a round band. By direction and band, the masses run from about 0.92 to 26 or more, so one mass stands for them only roughly. The polaron's binding and mass count as no value, since so strongly coupled a carrier may well trap itself and hop, which a large polaron's model doesn't describe.", "Holes, at a point near k = (0.43, 0.5, 0.25): the conductivity mass is 4.9, and α uses ⟨√m⟩² = 7.1. Summed over the polar modes, α is 11.10, and with a mean phonon of 44 meV the length √(ħ/2mω) is 3.5 Å. The polaron is bound by 705 meV, and its mass is 2500. With the band's anisotropy, the coupling adds to the polaron's mass, to first order, as α = 18.06 would in a round band. By direction and band, the masses run from about 1.5 to 83 or more, so one mass stands for them only roughly. The polaron's binding and mass are unsure, since so strongly coupled a carrier may well trap itself and hop, which a large polaron's model doesn't describe. None of these numbers for the holes counts as a value, since in some directions their band turns back short of the energy at which its mass is fitted, so that the fitted masses jump from one direction to the next, and since in r²SCAN another valley at Γ, or a flat stretch of the band, lies within 0.05 eV of their edge, and the model leaves that out.", "Each band within 0.12 eV of an edge is calculated out to 0.4 Å⁻¹ from it, and interpolated smoothly between the calculated directions. The conductivity mass is from the carriers' mean squared speed in those bands, by Boltzmann's weights. Their kT is set to two fifths of the phonons' energy, so that a parabolic band's current would be carried at that energy.", "For the coupling and the range of masses, a band is taken as a parabola in each direction, which understates α and the polaron's mass where it flattens further out. Where it doesn't reach the phonons' energy, the parabola is fitted where it comes nearest to that, and is rough. In the coupling, a split-off band counts by its Boltzmann factor at 300 K, or is left out if it's over 0.04 eV away and flat in some direction. A polaron's mass is the conductivity mass times the factor that Feynman's whole solution gives for the ellipsoid that best fits its band."]}, "run_times": {"this_property": ["r²SCAN DFPT Γ-point phonons, permittivity and Born charges with their ground state (28 atoms, 24 k-points, further k-points of its own for the field's response): 4.7 min on 16 vCPUs (Intel Xeon).", "r²SCAN single point with band energies, 8 runs (28 atoms, 24 k-points): from 6 s (bands at 8 k-points) to 87 s (bands at 393 k-points) on 16 vCPUs, summing to 3.6 min.", "Together these used 2.2 vCPU-hours."]}}